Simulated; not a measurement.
{"formula": "Li2PtS2", "space_group": "Immm", "property": "spin–orbit splittings at the band edges", "method": {"name": "r²SCAN with spin–orbit coupling", "program": "dft", "known_error": "In our tests on 11 semiconductors with no atom heavier than tellurium, r²SCAN's split-off energies were typically 5% under the measured ones (in Carrier and Wei, arXiv:cond-mat/0403409), while its gaps are usually too narrow, and its spin splittings have had only one test against measurement (Sakano et al., arXiv:1205.3005)."}, "notes": ["The bands, and so the gap, were made self-consistent with spin–orbit coupling, with no atom moved.", "The crystal has an inversion, which with time reversal keeps every level twofold, so no band's spins are split.", "Coordinates of k are in the reciprocal axes of the conventional cell."], "structure": {"cell": {"a": 3.469, "b": 4.054, "c": 11.922}, "sites": [["Li", "4i", 0, 0, 0.3424], ["Pt", "2b", 0, 0.5, 0.5], ["S", "4i", 0, 0, 0.1324]], "relaxed_in": "r²SCAN", "starting_structure": "a calculated one from the Alexandria database"}, "values": {"r²SCAN_gap_without_the_coupling_eV": 0.83, "r²SCAN_gap_with_the_coupling_eV": 0.87, "valence_top_at": "zone-boundary point k = (0, 0, 1)", "conduction_bottom_at": "near k = (0.27, 0, 1)", "valence_spin_splitting_meV": 0, "valence_spin_splitting_coefficient_α_eV_Å": 0, "conduction_spin_splitting_meV": 0, "conduction_spin_splitting_coefficient_α_eV_Å": 0}, "ground_state": {"method": "r²SCAN", "program": "dft", "energy_above_hull_meV_per_atom": 57, "magnetic_order": "none"}, "notes_on_the_results": {"notes": ["Without the coupling, neither edge is a threefold level that lies clear of the other bands, so no split-off energy is given.", "The remaining notes are on the crystal's structure and ground state.", "At its size, the gap in r²SCAN is typically 20 to 40% too narrow, by our tests, and can be under half the real one."]}, "run_times": {"this_property": ["r²SCAN+SOC single point with band energies (5 atoms, 200 k-points, with a search for the band edges over many further k-points): 5 s on 16 vCPUs (AMD EPYC)."]}}